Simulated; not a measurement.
{"formula": "PtRh2Te6", "space_group": "P-31m", "property": "electric field gradients and quadrupole couplings", "method": {"name": "r²SCAN+rVV10", "program": "dft", "known_error": "These runs use's own PAW data, which differ from the ground state's."}, "notes": ["The gradients are for atoms at rest. Vzz is the tensor's principal value of largest size.", "Spin–orbit coupling is left out, which can move the gradients at and beside Pt and Te. In our tests it moved some heavy elements' by next to nothing, and Bi's in Bi₂Se₃ by over half.", "We haven't compared a gradient at Pt with measurement, so the known error doesn't cover it."], "caution": "Some of these results are doubtful; see the notes after them.", "structure": {"cell": {"a": 6.893, "c": 5.322}, "sites": [["Pt", "1a", 0, 0, 0], ["Rh", "2c", "1/3", "2/3", 0], ["Te", "6k", 0.3383, 0, 0.2529]], "relaxed_in": "r²SCAN+rVV10", "starting_structure": "a calculated one from the Alexandria database"}, "values": {"sites": {"Pt": {"Vzz_1e21_V_per_m2": 6.56, "asymmetry": 0.0, "Vzz_axis": "along c"}, "Rh": {"Vzz_1e21_V_per_m2": 3.03, "asymmetry": 0.0}, "Te": {"Vzz_1e21_V_per_m2": 14.2, "asymmetry": 0.56}}}, "ground_state": {"method": "r²SCAN+rVV10", "program": "dft", "energy_above_hull_meV_per_atom": 12, "magnetic_order": "none"}, "notes_on_the_results": {"notes": ["By Löwdin's projections in the DFT code, Pt's d orbitals hold 8.92 electrons, and dxy + dx²−y² − (dxz + dyz)/2 − dz² is −0.03, with z along the axis of Vzz. These counts move charge from anions to cations, so they compare only between sites with like neighbours, and to about 0.03 electron. A positive imbalance makes Vzz more positive, but uneven p orbitals, which aren't counted, often outweigh it.", "The gradient at Pt is what is left of large parts that cancel.", "At Rh and Te, a coarser mesh of k-points may change the gradient by up to a quarter, or by 0.04 × 10²¹ V/m² where it is small."]}, "run_times": {"this_property": ["r²SCAN+rVV10 single point with electric field gradients (9 atoms, 2,304 k-points): 3.1 min on 4 vCPUs (Intel Xeon).", "r²SCAN+rVV10 single point with electric field gradients on a coarser k-mesh as a check (9 atoms, 972 k-points): 55 s on 4 vCPUs (Intel Xeon).", "r²SCAN+rVV10 single point (9 atoms, 441 k-points): 37 s on 4 vCPUs (AMD EPYC).", "Together these used 18 vCPU-minutes."]}}